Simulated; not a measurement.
{"material": "amorphous SiO₂/largely crystalline HfO₂ with an oxide layer of 75% Al and 25% Ce", "family": "dipole layers between amorphous silica and largely crystalline hafnia", "design": {"dopant": "Al", "codopant": "Ce", "share": 25}, "added_cations_1e14_per_cm2": {"Al": 5.44, "Ce": 1.81}, "method": "Learned potentials made this structure. NEP89 quenched the two films, and PET-MAD relaxed them, and then, with every mass set to 25 u, melted the middle of the stack at 5000 K, held it at 3200 K for 4.5 ps, cooled it to 1400 K in 9 ps and then to 100 K, and relaxed it. r²SCAN at 500 eV (PAW, Γ point, dipole correction) then relaxed it for up to 12 steps, towards 0.12 eV/Å. Atoms tagged 0 stayed where the potentials put them, and those tagged 2 moved as one body. The undoped stacks' and crystalline oxides' values were calculated beforehand in the DFT code, with the same PAW files. A threshold shift is the vacuum step of a blank, which is the same stack with a layer of HfO₂, less this stack's.", "check_against_measurements": "This method missed its check: for six elements, differences between mean shifts were 0.32 V off, where 0.25 was allowed and predicting no change gives 0.44. That supports a large change's direction, and not its size. The other quantities are unchecked. Measured with Al alone, in other stacks: +40 mV for each 10¹⁴/cm² (Suarez-Segovia et al., IEEE Electron Device Letters), and +0.12 V for 0.56 nm of its oxide (Zheng et al., IEEE Transactions on Electron Devices, 2022). No measured shift was compared for Ce.", "limits": "There is no silicon channel, gate metal or fixed charge, and the layer was put at the interface by hand. The potentials have no explicit long-range electrostatics. PET-MAD's energies favour large dipoles more than r²SCAN's do, so it probably exaggerates differences between layers. The slab's free faces can set its gap. The melt's height is fixed by an assumed volume for each oxide, which the added thickness mostly repeats.", "note": "This is one small glass. Its step scatters from glass to glass by 0.6 to 1.2 V, depending on the layer, so only the mean of many is a prediction. A state's shares are as the DFT code divides it among the atoms, and another division would give other shares.", "zero_of_the_shifts": "The blank only adds HfO₂ to HfO₂, which should shift nothing, yet its vacuum step lies 0.26 ± 0.05 V from that of the stack with no layer, for an unknown cause. So the zero of these shifts is unsure by about that much, and those from the blank were mostly more negative than the measured ones. This layer's mean shift is negative from the blank and positive from the stack with no layer, so the calculation doesn't show which way it moves a threshold.", "threshold_shift_of_all_cells_V": {"mean": -0.021, "standard_error": 0.073, "cells": 122, "mean_from_the_stack_with_no_layer": 0.248}, "r2SCAN": {"vacuum_step_hafnia_less_silica_eV": -1.481, "slab_gap_eV": 1.567, "highest_filled_state_shares": {"Si": 0.0, "O": 0.94, "Hf": 0.06, "Al": 0.0, "Ce": 0.0}, "lowest_empty_state_shares": {"Si": 0.0, "O": 0.04, "Hf": 0.0, "Al": 0.0, "Ce": 0.96}, "threshold_shift_V": -0.027, "largest_force_left_eV_per_angstrom": 0.158, "dopants": {"Al": {"effective_coordination_number": 4.31, "oxygen_bond_angstrom": 1.798, "share_of_its_oxygens_on_Si": 0.29, "share_of_its_oxygens_on_Hf": 0.67}, "Ce": {"effective_coordination_number": 4.95, "oxygen_bond_angstrom": 2.208, "share_of_its_oxygens_on_Si": 0.44, "share_of_its_oxygens_on_Hf": 0.44}}, "Si_O_Si_bridges": 43, "oxygens_on_one_Si": 10, "O_O_bonds": 0}, "structure_from_the_learned_potentials": {"cell_angstrom": [10.5, 10.5, 29.0], "elements": "Si O O O O O O Si O Si O O Si O Si Si O O O O O O O Si O Si Si Si O Si O O Si O Si O O O Si Si O O O O O O Si Si O O O O O O Si Si O O O O O Si Si O O O O Si O Si O Si O Hf Hf O Hf Hf Hf O O Hf Hf O O Hf Hf O Hf O O O O O O O Hf O Hf Hf O O O Hf O O O O O O Hf O O Hf O O O Hf O O O Hf O O O Hf O Hf O O O O O O O Hf Hf O Hf Hf O O O O O Al Al O O O O O Al O O Al O O Al Ce Al O Ce O O", "tags": "000101010101000101100110101010011100000101101001111000110010110010111110122221212221221211212122211112212211221111111222222112211121212112212111111111111111111111111", "positions_angstrom": [[4.192, 7.309, 6.387], [10.113, 2.678, 7.063], [5.676, 0.878, 5.265], [6.642, 4.141, 12.527], [7.445, 2.252, 6.771], [3.99, 8.226, 12.864], [2.158, 2.069, 6.542], [3.766, 9.018, 11.46], [2.629, 6.923, 6.16], [3.14, 1.332, 12.374], [1.363, 6.406, 8.488], [4.103, 5.055, 12.348], [7.486, 5.762, 8.722], [6.693, 7.176, 8.609], [5.198, 10.013, 6.084], [8.819, 0.219, 9.911], [8.448, 8.192, 6.521], [7.7, 5.07, 10.152], [0.184, 7.46, 10.447], [10.499, 6.681, 6.12], [5.989, 3.708, 5.398], [3.73, 3.628, 10.101], [2.567, 6.127, 10.659], [3.377, 1.341, 7.338], [1.686, 7.694, 14.753], [1.363, 6.176, 6.86], [0.629, 8.884, 11.088], [5.959, 2.256, 6.148], [7.642, 2.007, 13.619], [1.162, 3.162, 7.224], [6.44, 9.789, 7.106], [0.651, 3.291, 12.99], [1.084, 6.177, 10.042], [10.296, 10.12, 10.411], [8.837, 1.728, 7.368], [5.156, 6.067, 6.028], [8.263, 9.516, 8.924], [6.666, 4.734, 7.768], [5.213, 7.354, 9.226], [0.112, 4.625, 12.261], [4.788, 8.552, 5.481], [9.933, 0.86, 13.135], [4.99, 5.896, 9.922], [4.737, 2.256, 7.248], [8.038, 0.551, 11.298], [1.644, 3.34, 8.779], [6.424, 5.077, 6.174], [8.298, 0.729, 12.917], [4.218, 2.335, 12.929], [3.997, 0.074, 11.83], [0.728, 5.949, 12.969], [8.926, 6.031, 8.038], [8.643, 1.626, 8.976], [3.774, 10.405, 6.754], [0.602, 1.83, 13.728], [7.641, 5.163, 11.755], [4.245, 7.67, 7.985], [7.83, 5.786, 5.673], [4.848, 8.49, 10.346], [1.404, 4.589, 6.537], [9.649, 7.396, 14.622], [0.504, 7.356, 13.711], [8.938, 6.659, 6.528], [8.978, 0.225, 6.756], [2.231, 9.003, 10.886], [2.813, 1.052, 8.835], [0.386, 4.832, 10.667], [2.619, 2.467, 9.738], [2.178, 1.891, 11.162], [3.835, 5.132, 10.773], [9.014, 4.576, 12.418], [8.029, 9.513, 7.314], [7.616, 4.479, 19.999], [9.508, 1.544, 23.308], [4.261, 9.378, 22.207], [0.762, 7.938, 23.731], [6.01, 1.542, 23.308], [3.697, 7.623, 14.736], [9.508, 6.794, 23.307], [4.26, 9.876, 20.006], [2.51, 8.261, 21.914], [7.758, 9.38, 22.21], [2.51, 6.79, 23.304], [4.251, 4.37, 20.031], [0.756, 5.498, 23.674], [0.76, 4.127, 22.205], [7.744, 8.27, 18.25], [7.754, 5.5, 23.68], [2.419, 0.359, 19.634], [0.773, 9.6, 20.097], [7.761, 2.692, 23.734], [5.613, 3.894, 14.815], [6.01, 3.013, 21.919], [0.6, 5.17, 15.736], [7.761, 7.942, 23.735], [4.259, 7.939, 23.733], [7.758, 4.13, 22.208], [7.958, 1.559, 19.599], [9.248, 5.311, 16.208], [6.322, 0.493, 19.658], [7.94, 9.542, 19.998], [2.51, 3.01, 21.913], [4.258, 2.689, 23.732], [4.392, 8.567, 18.201], [7.755, 0.251, 23.683], [9.498, 0.291, 21.723], [8.427, 3.425, 15.831], [4.028, 6.955, 19.545], [0.762, 2.689, 23.732], [2.505, 0.286, 21.722], [0.81, 3.019, 18.608], [8.419, 0.58, 16.106], [10.078, 1.605, 17.845], [4.159, 3.352, 18.363], [3.467, 5.717, 15.71], [2.377, 9.426, 18.259], [0.29, 1.899, 15.309], [0.76, 9.377, 22.206], [9.508, 8.265, 21.919], [6.005, 0.29, 21.722], [0.756, 0.248, 23.675], [4.26, 4.128, 22.206], [2.506, 5.536, 21.721], [7.844, 8.437, 16.138], [5.995, 7.173, 18.012], [6.01, 6.791, 23.307], [6.004, 5.539, 21.721], [6.027, 5.784, 19.528], [5.21, 1.864, 18.855], [8.922, 6.587, 17.732], [4.26, 0.248, 23.678], [7.699, 6.954, 19.86], [6.011, 8.264, 21.919], [6.131, 9.673, 18.153], [9.497, 5.54, 21.722], [9.31, 5.606, 19.56], [9.559, 0.424, 19.538], [9.509, 3.015, 21.919], [2.51, 1.541, 23.305], [2.269, 5.937, 19.605], [4.259, 5.497, 23.677], [9.822, 9.202, 18.018], [9.805, 4.287, 18.013], [0.768, 4.409, 20.113], [7.831, 5.46, 14.734], [7.408, 3.656, 14.303], [1.967, 5.72, 16.598], [0.347, 8.639, 12.693], [0.722, 1.629, 20.054], [7.402, 6.706, 12.149], [2.011, 1.036, 13.519], [2.6, 1.971, 18.338], [5.203, 5.257, 15.864], [4.104, 8.724, 16.248], [5.556, 6.737, 14.946], [4.998, 3.814, 13.127], [5.431, 4.681, 17.547], [2.336, 4.526, 17.981], [9.341, 2.043, 16.304], [7.336, 7.596, 14.07], [0.871, 8.393, 18.645], [0.518, 6.973, 19.777], [9.555, 9.607, 15.561], [1.844, 7.033, 17.761], [7.993, 9.772, 13.644]]}, "structure_after_r2SCAN": {"cell_angstrom": [10.5, 10.5, 29.0], "elements": "Si O O O O O O Si O Si O O Si O Si Si O O O O O O O Si O Si Si Si O Si O O Si O Si O O O Si Si O O O O O O Si Si O O O O O O Si Si O O O O O Si Si O O O O Si O Si O Si O Hf Hf O Hf Hf Hf O O Hf Hf O O Hf Hf O Hf O O O O O O O Hf O Hf Hf O O O Hf O O O O O O Hf O O Hf O O O Hf O O O Hf O O O Hf O Hf O O O O O O O Hf Hf O Hf Hf O O O O O Al Al O O O O O Al O O Al O O Al Ce Al O Ce O O", "tags": "000101010101000101100110101010011100000101101001111000110010110010111110122221212221221211212122211112212211221111111222222112211121212112212111111111111111111111111", "positions_angstrom": [[4.192, 7.309, 6.387], [10.113, 2.678, 7.063], [5.676, 0.878, 5.265], [6.591, 4.271, 12.48], [7.445, 2.252, 6.771], [3.917, 8.312, 12.752], [2.158, 2.069, 6.542], [3.748, 9.114, 11.354], [2.629, 6.923, 6.16], [3.131, 1.388, 12.36], [1.363, 6.406, 8.488], [4.039, 5.086, 12.359], [7.486, 5.762, 8.722], [6.693, 7.176, 8.609], [5.198, 10.013, 6.084], [8.78, 0.228, 9.895], [8.448, 8.192, 6.521], [7.717, 5.036, 10.128], [0.186, 7.5, 10.464], [10.499, 6.681, 6.12], [5.989, 3.708, 5.398], [3.738, 3.659, 10.087], [2.551, 6.159, 10.66], [3.377, 1.341, 7.338], [1.702, 7.551, 14.802], [1.363, 6.176, 6.86], [0.634, 8.936, 11.071], [5.959, 2.256, 6.148], [7.639, 2.13, 13.534], [1.162, 3.162, 7.224], [6.44, 9.789, 7.106], [0.754, 3.443, 13.059], [1.07, 6.21, 10.042], [10.241, 10.131, 10.422], [8.837, 1.728, 7.368], [5.156, 6.067, 6.028], [8.263, 9.516, 8.924], [6.666, 4.734, 7.768], [5.213, 7.354, 9.226], [0.093, 4.681, 12.263], [4.788, 8.552, 5.481], [9.919, 1.245, 12.56], [4.992, 5.929, 9.97], [4.737, 2.256, 7.248], [7.872, 0.542, 11.209], [1.644, 3.34, 8.779], [6.424, 5.077, 6.174], [8.32, 0.913, 12.747], [4.186, 2.378, 12.99], [4.002, 0.162, 11.759], [0.606, 6.054, 12.933], [8.926, 6.031, 8.038], [8.643, 1.626, 8.976], [3.774, 10.405, 6.754], [0.544, 1.886, 13.512], [7.665, 5.214, 11.716], [4.245, 7.67, 7.985], [7.83, 5.786, 5.673], [4.858, 8.55, 10.295], [1.404, 4.589, 6.537], [9.65, 7.548, 14.637], [0.495, 7.437, 13.721], [8.938, 6.659, 6.528], [8.978, 0.225, 6.756], [2.218, 9.097, 10.783], [2.813, 1.052, 8.835], [0.358, 4.869, 10.667], [2.636, 2.485, 9.721], [2.174, 1.958, 11.155], [3.811, 5.156, 10.779], [8.988, 4.542, 12.428], [8.029, 9.513, 7.314], [7.49, 4.873, 19.836], [9.367, 1.958, 23.11], [4.119, 9.791, 22.009], [0.62, 8.352, 23.533], [5.868, 1.956, 23.11], [3.731, 7.77, 14.631], [9.367, 7.207, 23.109], [4.108, 10.152, 19.837], [2.369, 8.675, 21.716], [7.617, 9.794, 22.012], [2.369, 7.204, 23.106], [4.105, 4.775, 19.847], [0.615, 5.912, 23.476], [0.618, 4.541, 22.007], [7.57, 8.627, 18.073], [7.613, 5.914, 23.482], [2.349, 0.796, 19.414], [0.668, 10.03, 19.89], [7.619, 3.106, 23.536], [5.628, 4.041, 14.775], [5.868, 3.427, 21.721], [0.547, 5.266, 15.724], [7.619, 8.356, 23.537], [4.118, 8.353, 23.535], [7.617, 4.544, 22.01], [7.774, 1.926, 19.252], [9.194, 5.562, 16.11], [6.15, 0.871, 19.457], [7.787, 9.945, 19.805], [2.368, 3.424, 21.715], [4.116, 3.103, 23.535], [4.235, 8.905, 18.03], [7.613, 0.665, 23.485], [9.356, 0.705, 21.525], [8.446, 3.639, 15.656], [3.907, 7.321, 19.358], [0.621, 3.103, 23.534], [2.364, 0.7, 21.524], [0.68, 3.424, 18.415], [8.22, 0.744, 16.194], [10.024, 1.953, 17.637], [3.993, 3.709, 18.214], [3.507, 5.905, 15.666], [2.261, 9.833, 18.06], [-0.026, 1.671, 15.018], [0.619, 9.791, 22.008], [9.367, 8.679, 21.721], [5.863, 0.704, 21.525], [0.615, 0.662, 23.478], [4.118, 4.542, 22.008], [2.365, 5.95, 21.523], [7.698, 8.672, 15.932], [5.858, 7.508, 17.813], [5.868, 7.204, 23.109], [5.862, 5.953, 21.523], [5.897, 6.13, 19.35], [4.717, 2.156, 19.072], [8.819, 6.95, 17.542], [4.119, 0.662, 23.48], [7.56, 7.348, 19.668], [5.869, 8.678, 21.721], [5.954, 10.041, 17.959], [9.356, 5.954, 21.524], [9.187, 6.012, 19.392], [9.423, 0.828, 19.337], [9.368, 3.429, 21.721], [2.368, 1.955, 23.108], [2.14, 6.315, 19.425], [4.118, 5.911, 23.479], [9.699, 9.534, 17.865], [9.582, 4.614, 17.924], [0.635, 4.821, 19.925], [7.783, 5.667, 14.609], [7.417, 3.82, 14.179], [1.9, 6.132, 16.356], [0.458, 8.729, 12.711], [0.598, 2.048, 19.859], [7.536, 6.789, 12.033], [1.948, 1.056, 13.452], [2.415, 2.358, 18.037], [5.238, 5.455, 15.768], [3.998, 9.003, 16.049], [5.568, 6.93, 14.822], [4.964, 3.872, 13.125], [5.448, 4.912, 17.464], [2.249, 4.922, 17.855], [9.184, 2.184, 16.134], [7.37, 7.749, 13.918], [0.776, 8.786, 18.494], [0.4, 7.384, 19.609], [9.461, 9.844, 15.535], [1.728, 7.41, 17.578], [8.225, 9.984, 13.583]]}, "run_times": ["melt and quench of 2 cells with the learned potential PET-MAD, 64 runs (165 atoms): 2,062 to 5,563 s each on 4 vCPUs (AMD EPYC, Intel Xeon).", "r²SCAN relaxation, 128 runs (165 atoms): 349 to 7,947 s each on 16 vCPUs (AMD EPYC, Intel Xeon).", "HSE06 single point, 4 runs (165 atoms): 695 to 924 s each on 16 vCPUs (AMD EPYC)."]}